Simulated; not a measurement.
{"formula": "La3RhPd2InSn2", "space_group": "Amm2", "property": "Mössbauer parameters", "of": {"nucleus": "119Sn"}, "method": {"name": "r²SCAN", "program": "dft", "known_error": "In our tests its isomer shifts missed 27 measured ones by 0.12 mm/s on average, and its splittings were typically a quarter off, and too large for tin(II)."}, "notes": ["The parameters are for atoms at rest. Velocities are for the γ ray of 23.87 keV. The splitting has the sign of eQVzz, for the excited level's tabulated quadrupole moment Q of −132 mb (Stone, IAEA, INDC(NDS)-0833, 2021).", "The isomer shift is against CaSnO₃ or SnO₂, from the density at the nucleus by a straight line that is fitted to the measured shifts of 27 sites. How well it ranks similar crystals hasn't been tested.", "Spin–orbit coupling is left out, which can move the gradients at and beside In and Sn. In our tests it moved some heavy elements' by next to nothing, and Bi's in Bi₂Se₃ by over half.", "Where the asymmetry is near 1, the signs and Vzz's axis say little."], "structure": {"cell": {"a": 4.259, "b": 13.221, "c": 7.601}, "sites": [["La", "2a", 0, 0, 0], ["La", "4d", 0, 0.2059, 0.3824], ["Rh", "2a", 0, 0, 0.6043], ["Pd", "4e", 0.5, 0.167, 0.0874], ["In", "2b", 0.5, 0, 0.3485], ["Sn", "4e", 0.5, 0.1221, 0.7072]], "relaxed_in": "r²SCAN", "starting_structure": "a calculated one from the Open Quantum Materials Database"}, "values": {"sites": {"Sn": {"isomer_shift_mm_per_s": 1.78, "quadrupole_splitting_mm_per_s": 0.96, "Vzz_1e21_V_per_m2": 10.1, "asymmetry": 0.99}}}, "ground_state": {"method": "r²SCAN", "program": "dft", "energy_above_hull_meV_per_atom": 7, "magnetic_order": "none"}, "notes_on_the_results": {"notes": ["At Sn the asymmetry is so near 1 that the quadrupole splitting and Vzz have no sign.", "By Löwdin's projections, Sn's valence shell holds 1.34 s and 2.86 p electrons, of which the p orbital along the axis of Vzz holds 0.86 electrons, and the two across it 1.00 each on average. These counts move charge from anions to cations, so they compare only between sites with like neighbours, and to about 0.03 electron. In our tests an imbalance of under 0.2 electron followed the gradient poorly. In a few test crystals an s electron was worth about +3.6 mm/s of shift, and a p electron −0.4."]}, "run_times": {"this_property": ["r²SCAN single point with electric field gradients, 2 runs (9 atoms): 29 s (960 k-points) and 44 s (1,920 k-points) on 16 vCPUs (AMD EPYC).", "r²SCAN single point (9 atoms, 420 k-points): 67 s on 4 vCPUs (AMD EPYC).", "Together these used 24 vCPU-minutes."]}}